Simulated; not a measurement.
{"material": "amorphous Al₅₀Mg₄₀Si₁₀ oxide", "nominal_atomic_percent": {"Al": 21.28, "Mg": 17.02, "O": 57.45, "Si": 4.26}, "how_its_cells_were_made": "The learned potential PET-MAD-S 1.6 cooled 6 melts of about 99 atoms (starting temperature 2900 to 3800 K) at 64 to 83 K/ps, with its pressure corrected to DFT's, to 45% of their starting temperature, and then to 300 K in a few ps. VASP, in r²SCAN+rVV10 without spin, then relaxed each glass's atoms and volume at 0 K. Springs kept the hot anions from pairing. So fast a quench leaves more disorder than a real glass has, and the composition may really crystallise or unmix.", "cell": "Number 5 of 6. One cell's values scatter about the glass's.", "atoms_in_the_cell": {"Al": 22, "Mg": 17, "O": 58, "Si": 4}, "structure": {"method": "A learned potential's quench, last relaxed in r²SCAN+rVV10 by our DFT code.", "cubic_cell_side_angstrom": 10.449, "positions_angstrom": {"Al": [[2.66, 9.7, 4.1], [2.69, 6.87, 3.14], [5.02, 7.64, 4.59], [1.37, 4.49, 2.89], [1.54, 8.0, 8.52], [0.07, 7.9, 2.82], [5.62, 4.42, 9.0], [6.81, 3.4, 1.11], [8.49, 3.08, 9.09], [3.19, 4.91, 4.87], [0.54, 10.21, 6.57], [8.45, 9.28, 5.12], [5.84, 0.17, 4.77], [4.19, 6.41, 7.31], [0.36, 3.12, 0.03], [10.41, 4.48, 5.77], [1.33, 2.42, 7.52], [6.56, 7.27, 9.52], [9.27, 8.8, 0.74], [6.61, 8.41, 6.97], [4.37, 3.14, 6.55], [5.39, 2.99, 3.69]], "Mg": [[8.51, 5.63, 0.58], [8.33, 6.52, 4.98], [7.64, 0.72, 2.51], [9.73, 5.46, 8.43], [3.53, 0.47, 6.57], [6.06, 0.49, 7.78], [7.33, 2.88, 6.64], [0.51, 0.28, 9.86], [7.98, 0.52, 10.05], [1.31, 7.15, 5.9], [0.07, 1.62, 4.5], [7.34, 8.11, 2.51], [3.09, 2.45, 9.61], [9.17, 8.12, 8.23], [4.9, 1.22, 1.42], [1.4, 6.04, 0.41], [3.85, 4.38, 1.3]], "O": [[5.24, 1.43, 6.08], [6.81, 1.68, 0.95], [6.09, 7.04, 0.81], [9.6, 4.37, 10.02], [4.38, 3.78, 9.97], [3.08, 5.06, 3.0], [3.38, 6.3, 0.59], [5.62, 1.26, 3.34], [1.69, 8.22, 3.98], [8.21, 7.93, 6.43], [8.86, 2.07, 3.5], [2.52, 0.31, 2.75], [2.12, 9.38, 9.46], [3.11, 2.21, 7.41], [7.44, 1.67, 8.42], [9.45, 9.5, 9.59], [4.1, 3.39, 4.78], [5.36, 6.18, 8.7], [8.82, 3.84, 7.49], [9.35, 8.0, 4.15], [5.34, 7.42, 6.37], [3.47, 2.49, 1.81], [6.79, 9.96, 6.2], [1.21, 2.63, 3.19], [3.53, 6.68, 4.77], [2.71, 7.28, 7.48], [10.3, 5.98, 6.61], [4.32, 9.93, 8.01], [0.79, 0.81, 7.92], [7.28, 9.8, 3.86], [3.61, 4.87, 6.65], [1.06, 6.44, 2.39], [0.48, 8.59, 7.19], [8.13, 4.16, 2.09], [0.52, 6.89, 9.37], [8.19, 6.66, 9.27], [4.13, 7.79, 2.53], [7.09, 4.1, 9.97], [6.59, 7.1, 4.03], [1.95, 0.07, 5.51], [5.56, 3.89, 2.2], [3.98, 0.77, 10.2], [1.34, 1.61, 0.66], [0.51, 2.84, 6.03], [1.37, 4.98, 4.71], [1.25, 4.23, 1.14], [0.21, 9.24, 1.7], [5.78, 3.69, 7.43], [6.72, 8.81, 8.66], [4.44, 8.69, 10.42], [1.36, 3.29, 9.01], [9.17, 4.65, 4.47], [4.4, 9.43, 4.66], [9.48, 1.9, 10.09], [8.99, 7.25, 1.59], [9.66, 0.07, 5.49], [6.93, 3.42, 4.56], [7.8, 9.66, 1.2]], "Si": [[3.7, 9.8, 9.5], [8.28, 3.57, 3.61], [2.1, 1.73, 2.11], [4.48, 7.41, 0.97]]}}, "density": {"method": "The volume that VASP's r²SCAN+rVV10 gave after the learned potential's quench.", "known_error": "It was 4% from the measured density (root mean square) in 45 oxide glasses and dense films.", "g_per_cm3": 2.98}, "thermal_conductivity": {"method": "Calculated by the harmonic theory of Allen and Feldman, in r²SCAN+rVV10 without spin, by our plane-wave PAW DFT code. That relaxed the cell's atoms again at its volume, to 0.003 eV/Å, and found its force constants by perturbation theory, at 500 eV and Γ. They were interpolated to 4×4×4 wavevectors, with the long-ranged forces of the Born charges. A mode's diffusivity sums its couplings to the others by the heat flux, and we gave that sum's delta function a Gaussian's standard deviation of 1.4 meV, which is four spacings of the lower half of the modes. The modes have Bose–Einstein statistics, and the structure is frozen at every temperature. Anharmonicity, the long free paths of sound waves, any electrons' heat and a film's interfaces are left out.", "known_error": "It usually reads low, and it failed its check on films. For about 55 bulk oxide glasses at room temperature, it gave a median 0.8 of the measured value, and 0.65 to 1.1 for eight in ten. About a quarter of those were measured as diffusivities, which we multiplied by our own heat capacities. For 19 oxide and nitride films the median was 0.8 too, but that range was 0.5 to 1.6, and it predicted the changes between one laboratory's films no better than assuming none. In–Zn and In–Ga–Zn oxides read 0.45 to 0.75, and no oxide of Hf or Zr could be checked. Other temperatures are nearly unchecked, and the cold values can be much lower still, as Si₃N₄'s was at 100 K.", "at_300_k_w_per_m_k": 1.41, "along_x_y_and_z_at_300_k_w_per_m_k": [1.45, 1.28, 1.49], "by_temperature_w_per_m_k": {"100 K": 0.597, "150 K": 0.905, "200 K": 1.13, "250 K": 1.29, "300 K": 1.41, "400 K": 1.56, "500 K": 1.64, "600 K": 1.69}}, "dielectric_response": {"method": "Perturbation theory in r²SCAN+rVV10 by our DFT code, on a shifted 2×2×2 mesh, with the ions' part from the harmonic modes at Γ. One soft mode can dominate that part in a cell.", "known_error": "These weren't themselves checked against measurements. In 356 oxide cells both constants were a median 2% above those of a method in VASP, whose static constant erred by about 25% against measured oxides. That one was 1.6 to 1.8 times too high for five of nine films with much La or Zr, and only 0.4 to 0.6 of the four highest measured constants, those of Nb₂O₅, SrTa₂O₆, LaLuO₃ and a bismuth borate.", "electronic_dielectric_constant": 2.74, "static_dielectric_constant": 11.5, "mean_born_charges_e": {"Al": 2.64, "Mg": 2.02, "O": -1.81, "Si": 3.09}}, "run_times": ["r²SCAN+rVV10 relaxation, perturbation theory with a field and Allen–Feldman sums in our DFT code (101 atoms): 430 s on 16 vCPUs (AMD EPYC)."]}